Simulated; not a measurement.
{"formula": "Sc2Ru3In", "space_group": "Cmmm", "property": "relaxed structure and formation energy", "method": {"name": "r²SCAN", "program": "dft", "known_error": "On alloys and other crystals with few anions or none in our tests, it missed measured formation enthalpies by 0.05 eV per atom and volumes by 1.5% on average. Its competing phases and elements may have used any of our builds. Put on one zero, their energies agreed within 0.13 meV per atom in nine of ten, but about one magnetic run in fifty ended in another state."}, "notes": ["A learned potential took the relaxation's first steps, and DFT finished it. No distortion of lower symmetry was looked for, except any that an order of spins or orbitals brings, so the crystal may be unstable against one.", "The hull is built from a list of measured and predicted phases of these elements, in the same method. Most of those were relaxed by a learned potential and then loosely by DFT, which in a few left the potential's cell as it was.", "In our tests the cohesive energies of 22 transition metals missed by 0.4 eV per atom on average, and a compound carries its elements' errors in proportion.", "The states at the Fermi level are averaged over about 0.1 eV.", "A label such as Ru1 counts that element's sites, in the structure's order.", "The formation energy is relative to hcp Sc (ferromagnetic in r²SCAN, unlike the real metal; the moments lower that metal by about 40 meV per Sc atom), hcp Ru and tetragonal In.", "Our list of phases has no other structure of this formula, so none was compared."], "structure": {"cell": {"a": 4.449, "b": 13.527, "c": 3.252}, "sites": [["Sc", "4i", 0, 0.3356, 0], ["Ru", "2c", 0.5, 0, 0.5], ["Ru", "4j", 0, 0.168, 0.5], ["In", "2a", 0, 0, 0]], "relaxed_in": "r²SCAN", "before_relaxation": {"source": "a calculated one from the Alexandria database", "space_group": "Cmmm", "cell": {"a": 4.48, "b": 13.594, "c": 3.278}, "sites": [["Sc", "4i", 0, 0.3359, 0], ["Ru", "2c", 0.5, 0, 0.5], ["Ru", "4j", 0, 0.169, 0.5], ["In", "2a", 0, 0, 0]]}}, "values": {"formation_energy_eV_per_atom": -0.415, "energy_above_hull_meV_per_atom": 38, "cohesive_energy_eV_per_atom": 5.31, "band_gap_eV": 0.0, "states_at_fermi_level_per_eV_per_atom": 0.89, "unenhanced_sommerfeld_coefficient_mJ_per_K2_per_mol_of_atoms": 2.11, "density_g_per_cm3": 8.62, "volume_Å3_per_atom": 16.31, "magnetic_order": "none", "dimensions_of_bonding": 3, "is_polar": false, "nearest_neighbours_Å": {"Sc–Ru": 2.75, "Ru–In": 2.76}, "neighbours": {"Sc": "8 Ru (2 at 2.75, 4 at 2.76 and 2 at 2.79 Å), 2 In at 3.15 Å and 4 Sc (2 at 3.21 and 2 at 3.25 Å)", "Ru1": "4 Sc at 2.75 Å, 4 In at 2.76 Å and 6 Ru (4 at 3.18 and 2 at 3.25 Å)", "Ru2": "6 Sc (4 at 2.76 and 2 at 2.79 Å), 2 In at 2.79 Å and 6 Ru (2 at 3.14, 2 at 3.18 and 2 at 3.25 Å)", "In": "8 Ru (4 at 2.76 and 4 at 2.79 Å), 4 Sc at 3.15 Å and 2 In at 3.25 Å"}, "lowest_mixture_of_other_formulas": [{"formula": "ScRu2", "space_group": "P6_3/mmc", "share_of_atoms": 0.538, "formation_energy_eV_per_atom": -0.404, "structure_is_from": "the Materials Project"}, {"formula": "Sc3Ru2In", "space_group": "P4/mmm", "share_of_atoms": 0.308, "formation_energy_eV_per_atom": -0.643, "structure_is_from": "OQMD"}, {"formula": "RuIn3", "space_group": "P4_2/mnm", "share_of_atoms": 0.154, "formation_energy_eV_per_atom": -0.243, "structure_is_from": "the Materials Project"}], "energy_above_that_mixture_meV_per_atom": 38}, "notes_on_the_results": {"notes": ["No lower state came from starting with parallel or opposed spins."]}, "run_times": {"relaxation_and_ground_state": ["The learned potential PET-MAD, first guess at the structure, which DFT may not use (6 atoms): 9 s on 4 vCPUs (Intel Xeon).", "r²SCAN single point, 18 runs: from 10 s (6 atoms, 320 k-points, light settings) to 61 s (12 atoms, 160 k-points, spin-polarised, light settings) on 4 vCPUs (Intel Xeon), summing to 8.4 min.", "r²SCAN relaxation (6 atoms, 384 k-points, 5 steps): 17 s on 4 vCPUs (Intel Xeon).", "r²SCAN relaxation (6 atoms, 936 k-points, 4 steps): 13 s on 16 vCPUs (Intel Xeon).", "r²SCAN single point with band energies (6 atoms, 432 k-points, bands at 359 k-points): 5 s on 16 vCPUs (AMD EPYC).", "Together these used 40 vCPU-minutes."]}}